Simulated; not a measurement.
{"formula": "Yb3Ag2", "space_group": "P4/mbm", "property": "plasma frequency and Fermi velocity", "method": {"name": "r²SCAN", "program": "The DFT code and BoltzTraP2 26.3.1", "known_error": "In our tests on 28 metals, its plasma frequencies missed the measured ones by 13% in the median and were mostly too high, most of all in the magnets Fe and FeSn, at 1.7 and 2.6 times the measured."}, "notes": ["BoltzTraP2 interpolated the bands from 215 irreducible k-points. The sums over the Fermi surface are at 300 K, without spin–orbit coupling. The plasma frequency is Drude's, unscreened. All electrons are taken to have one mean free path λ, which isn't calculated. Correlations that make electrons heavier are left out.", "The remaining notes are on the crystal's structure and ground state.", "r²SCAN binds trivalent Yb too weakly, by about 0.6 eV for each Yb atom beyond its usual error, and divalent YbCl₂ by 0.4, in our tests against measurement. It also puts Yb's filled 4f levels too high, which narrows the gap of a compound of divalent Yb or closes it."], "caution": "The crystal's structure or ground state is in some doubt; see the notes after the results.", "structure": {"cell": {"a": 8.037, "c": 4.112}, "sites": [["Yb", "2a", 0, 0, 0], ["Yb", "4h", 0.1664, 0.6664, 0.5], ["Ag", "4g", 0.3726, 0.8726, 0]], "relaxed_in": "r²SCAN", "starting_structure": "a measured one from the Crystallography Open Database"}, "values": {"plasma_frequency_eV": 2.45, "rms_fermi_velocity_1e5_m_per_s": 2.46, "resistivity_times_mean_free_path_1e-16_ohm_m2": 22.8, "lowest_plasma_frequency_eV": 2.32, "highest_plasma_frequency_eV": 2.69, "resistivity_times_mean_free_path_along_best_axis_1e-16_ohm_m2": 19.1, "resistivity_times_mean_free_path_along_worst_axis_1e-16_ohm_m2": 25.2}, "ground_state": {"method": "r²SCAN", "program": "dft", "energy_above_hull_meV_per_atom": 0, "magnetic_order": "none"}, "notes_on_the_results": {"notes": ["The plasma frequency is 2.32 eV in the ab plane and 2.69 along c, with a root mean square of 2.45. On their own k-mesh, these sums have 1.01 states per eV and atom at the Fermi level.", "The resistivity times λ is 25.2 × 10⁻¹⁶ Ω m² in the ab plane and 19.1 along c, with a harmonic mean of 22.8.", "The remaining notes are on the crystal's structure and ground state.", "Its volume ends 7% smaller than in the measured structure from which it began, which is beyond the usual error.", "Learned potentials relaxed some other structures of this formula and put them higher, and DFT didn't calculate them, so one may still be lower.", "Spin–orbit coupling takes the ground state's density of states at the Fermi level from 0.98 to 2.48 per eV per atom. So large a change may come from a sharp peak, and is then unreliable."]}, "run_times": {"this_property": ["r²SCAN single point with band energies (10 atoms, 160 k-points, bands at 42 k-points): 21 s on 4 vCPUs (AMD EPYC).", "r²SCAN single point with band energies, 4 runs (10 atoms, 160 k-points): from 12 s (bands at 90 k-points) to 25 s (bands at 320 k-points) on 16 vCPUs (AMD EPYC), summing to 75 s.", "BoltzTraP2, band interpolation and Boltzmann transport, 3 runs (10 atoms, 47 bands): from 10 s (42 irreducible k-points) to 13 s (215 irreducible k-points) on 4 vCPUs (AMD EPYC), summing to 34 s.", "Together these used 24 vCPU-minutes."]}}